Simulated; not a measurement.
{"formula": "Na2CePuSe4", "space_group": "P2/m", "property": "relaxed structure and formation energy", "method": {"name": "r²SCAN+rVV10", "program": "dft", "known_error": "On compounds of Pa to Cm in our tests, with or without rVV10, it missed over 50 measured formation enthalpies by 0.07 to 0.08 eV per atom and 147 volumes by 2.2% on average."}, "notes": ["A learned potential took the relaxation's first steps, and DFT finished it. No distortion of lower symmetry was looked for, except any that an order of spins or orbitals brings, so the crystal may be unstable against one.", "In our tests the cohesive energies of Th to Cm missed by up to 1 eV per atom.", "The density takes Pu's mass number as 244.", "A label such as Na1 counts that element's sites, in the structure's order.", "The formation energy is relative to bcc Na, fcc Ce, distorted δ-Pu (not its usual form, antiferromagnetic in r²SCAN+rVV10, unlike the real metal) and trigonal Se.", "r²SCAN leaves the 4f electron of trivalent Ce at the Fermi level, which can make an insulator a metal. A partly filled 4f shell has several states in r²SCAN, and a calculation can end in one that is up to 0.1 eV per atom above the lowest.", "A partly filled 5f shell has several states in r²SCAN, and a calculation can end in one that is up to 0.1 eV per atom above the lowest, with another gap and another ranking of the magnetic orders.", "The moments on plutonium are the spins alone, without the orbital moment, which opposes the spin and is usually as large or larger. The real moments on plutonium, and their order, may be quite different, or they may vanish. With five 5f electrons plutonium's real moment is about 1 μB at most, and with six it is zero, so a larger spin here doesn't mean a larger real moment.", "Plutonium has no stable isotope, so this crystal is radioactive.", "r²SCAN+rVV10 can choose the wrong magnetic order, or give one to a crystal that really has none.", "The moment on Ce is the spin alone, without the orbital moment, which opposes the spin and is usually larger."], "caution": "Some of these results are doubtful; see the notes after them.", "structure": {"cell": {"a": 7.402, "b": 4.256, "c": 7.255, "beta": 109.8}, "sites": [["Na", "1a", 0, 0, 0], ["Na", "1e", 0.5, 0.5, 0], ["Ce", "1f", 0, 0.5, 0.5], ["Pu", "1g", 0.5, 0, 0.5], ["Se", "2m", 0.2496, 0, 0.7399], ["Se", "2n", 0.2578, 0.5, 0.2631]], "relaxed_in": "r²SCAN+rVV10", "before_relaxation": {"source": "a calculated one from the Alexandria database", "space_group": "P2/m", "cell": {"a": 7.368, "b": 4.258, "c": 7.368, "beta": 109.53}, "sites": [["Na", "1a", 0, 0, 0], ["Na", "1e", 0.5, 0.5, 0], ["Ce", "1f", 0, 0.5, 0.5], ["Pu", "1g", 0.5, 0, 0.5], ["Se", "2m", 0.2451, 0, 0.7342], ["Se", "2n", 0.2574, 0.5, 0.269]]}}, "values": {"formation_energy_eV_per_atom": -1.857, "cohesive_energy_eV_per_atom": 4.5, "band_gap_eV": 0.3, "gap_is_direct": true, "least_direct_gap_eV": 0.3, "density_g_per_cm3": 5.76, "volume_Å3_per_atom": 26.88, "magnetic_order": "ferromagnetic", "kind_of_order_is_decided_in_this_method": false, "net_moment_μB_per_formula_unit": 6.0, "dimensions_of_bonding": 3, "is_polar": false, "nearest_neighbours_Å": {"Pu–Se": 2.93, "Ce–Se": 2.97, "Na–Se": 3.03}, "neighbours": {"Na1": "6 Se at 3.06 Å [NaSe₆ octahedron]", "Na2": "6 Se at 3.03 Å [NaSe₆ octahedron]", "Ce": "6 Se at 2.97 Å [CeSe₆ octahedron, angles 87 to 93°]", "Pu": "6 Se (4 at 2.93 and 2 at 2.94 Å) [PuSe₆ octahedron]", "Se1": "1 Pu at 2.94 Å, 2 Ce at 2.97 Å and 3 Na (2 at 3.03 and 1 at 3.06 Å)", "Se2": "2 Pu at 2.93 Å, 1 Ce at 2.97 Å and 3 Na (1 at 3.03 and 2 at 3.06 Å)"}}, "notes_on_the_results": {"notes": ["Through its 6 Se, Na1 shares edges with 6 Na, 4 Ce and 2 Pu, and corners with 6 Pu. Through its 6 Se, Na2 shares edges with 6 Na, 2 Ce and 4 Pu, and corners with 6 Ce. Through its 6 Se, Ce shares edges with 6 Na, 2 Ce and 4 Pu, and corners with 6 Na. Through its 6 Se, Pu shares edges with 6 Na, 4 Ce and 2 Pu, and corners with 6 Na.", "No energy above the hull was calculated in this method.", "The magnetic order is undecided, since the lowest states are too close to rank with confidence.", "The band gap is direct, at the zone-boundary point k = (0, 0.5, 0). Both edges of the gap belong to the majority spin. r²SCAN puts the filled 5f levels of plutonium too high and the empty ones too low, so the real gap may be much wider than r²SCAN's. Here k is in the reciprocal axes of the conventional cell.", "The f electrons can settle in several states here, and a plain start needn't reach the lowest. So after a first relaxation and search of the magnetic orders, the DFT code searched for it, on coarse settings and with no symmetry imposed. The r²SCAN+rVV10 structure and order were then found again, starting from that search's orbitals. A lower state may still exist, as in a larger cell. Each search of the orbitals was also tried with a negligible U, of 10⁻⁶ eV, which can change where it ends. The crystal isn't compared with competing phases, since their orbitals weren't searched in that way. The ground state wasn't run with spin–orbit coupling."]}, "run_times": {"relaxation_and_ground_state": ["The learned potential PET-OMat, first guess at the structure, which DFT may not use (8 atoms): 14 s on 4 vCPUs (AMD EPYC).", "r²SCAN+rVV10 single point, 26 runs (spin-polarised): from 47 s (8 atoms, 96 k-points, light settings) to 22 min (32 atoms, 24 k-points, light settings) on 4 vCPUs (Intel Xeon), summing to 2.3 h.", "r²SCAN+rVV10 single point, 11 runs (spin-polarised): from 98 s (16 atoms, 48 k-points, light settings) to 6.2 min (8 atoms, 256 k-points) on 16 vCPUs (Intel Xeon), summing to 44 min.", "r²SCAN+rVV10 relaxation, with its SCF unconverged (8 atoms, 96 k-points, spin-polarised): 1.8 min on 16 vCPUs (Intel Xeon).", "r²SCAN+rVV10 relaxation, 2 runs (spin-polarised): 8.3 min (8 atoms, 96 k-points, 6 steps) and 9.4 min (16 atoms, 100 k-points, 4 steps) on 16 vCPUs (Intel Xeon).", "r²SCAN+rVV10 relaxation (8 atoms, 96 k-points, spin-polarised, 4 steps): 6.8 min on 4 vCPUs (Intel Xeon).", "r²SCAN+rVV10 search for the lowest filling of the orbitals, 6 runs (spin-polarised, light settings): from 54 s (8 atoms, 12 k-points) to 2.5 min (16 atoms, 6 k-points) on 4 vCPUs (Intel Xeon), summing to 11 min.", "r²SCAN+rVV10 single point with band energies, 2 runs (8 atoms, 200 k-points, spin-polarised): 4.5 min (bands at 186 k-points) and 6.2 min (bands at 31 k-points) on 4 vCPUs (Intel Xeon).", "Together these used 28 vCPU-hours."]}}